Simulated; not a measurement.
{"material": "amorphous Si₈₁N₁₉ at 2.513 g/cm³", "nominal_atomic_percent": {"N": 19.0, "Si": 81.0}, "how_its_cells_were_made": "Learned potentials (NEPs) cooled 6 melts of about 100 atoms (starting temperature 2600 to 3100 K) at 5.2 to 86 K/ps, at the stated density. Of several coolings of each, the amorphous one of lowest energy was annealed by the learned potential PET-MAD. The amorphous ones were 6 from NEP89. VASP, in r²SCAN+rVV10 without spin, then relaxed each glass's atoms at 0 K. Springs hindered gas molecules from forming while it was hot. The density is an input. So fast a quench leaves far more dangling bonds than a real film has, and the composition may really crystallise or unmix.", "cell": "Number 3 of 6. One cell's values scatter about the glass's.", "atoms_in_the_cell": {"N": 20, "Si": 83}, "structure": {"method": "A learned potential's quench, last relaxed in r²SCAN+rVV10 by our DFT code.", "cubic_cell_side_angstrom": 11.994, "positions_angstrom": {"N": [[11.59, 11.06, 10.68], [6.43, 9.49, 6.09], [9.83, 9.87, 8.8], [5.85, 1.72, 0.33], [9.16, 9.89, 6.13], [6.28, 0.96, 9.66], [10.57, 0.42, 0.81], [5.27, 0.8, 7.02], [5.53, 7.99, 8.28], [1.08, 8.79, 11.96], [9.03, 0.37, 10.08], [8.24, 7.69, 7.53], [4.73, 10.69, 8.87], [2.11, 10.37, 10.02], [7.45, 11.14, 8.07], [8.13, 2.6, 8.12], [4.0, 0.08, 11.08], [5.94, 4.59, 0.41], [7.4, 0.1, 5.5], [7.8, 2.92, 10.87]], "Si": [[4.23, 2.76, 2.68], [4.98, 4.9, 1.87], [7.13, 4.11, 7.89], [0.99, 0.91, 2.93], [4.46, 7.98, 11.39], [5.68, 1.09, 1.96], [10.46, 7.95, 1.73], [4.25, 3.95, 6.08], [11.56, 7.82, 6.82], [5.22, 4.76, 9.18], [3.54, 10.86, 4.25], [2.39, 2.05, 1.4], [6.63, 7.98, 6.92], [11.8, 11.35, 1.6], [2.24, 7.51, 11.64], [3.88, 1.87, 6.99], [9.59, 8.81, 7.44], [10.09, 1.83, 1.74], [7.84, 7.1, 11.32], [0.34, 2.06, 8.0], [9.43, 9.13, 4.55], [1.41, 9.27, 8.88], [11.64, 6.12, 10.33], [5.84, 5.88, 11.17], [0.96, 3.87, 4.58], [4.32, 6.73, 8.24], [3.34, 11.43, 9.62], [4.66, 8.01, 3.27], [10.57, 0.43, 11.03], [2.38, 3.8, 11.89], [0.27, 0.14, 6.48], [2.99, 2.71, 4.62], [10.37, 3.87, 0.8], [0.21, 4.12, 11.37], [2.79, 5.69, 1.16], [7.41, 9.39, 10.82], [2.32, 7.14, 9.3], [8.51, 0.29, 4.13], [11.2, 9.61, 9.81], [2.14, 0.56, 5.0], [1.58, 9.42, 4.41], [9.12, 2.69, 6.59], [2.83, 0.02, 0.39], [10.03, 4.92, 6.46], [3.8, 6.25, 6.02], [0.87, 9.8, 6.65], [5.99, 1.06, 5.46], [9.34, 4.99, 2.59], [10.37, 6.9, 5.04], [7.28, 9.4, 1.17], [7.87, 1.68, 9.65], [2.64, 7.33, 4.26], [9.37, 5.93, 10.1], [0.59, 6.15, 8.17], [5.08, 1.38, 10.86], [6.51, 3.96, 5.64], [6.88, 3.1, 0.36], [10.36, 1.04, 5.41], [7.85, 1.97, 2.49], [5.9, 11.87, 8.38], [11.2, 2.47, 10.07], [8.14, 7.2, 1.68], [11.47, 8.1, 11.58], [7.66, 10.67, 6.44], [2.52, 1.58, 8.77], [1.11, 10.57, 11.6], [5.66, 9.73, 4.53], [6.1, 6.27, 5.4], [0.27, 4.22, 6.85], [5.37, 9.18, 9.57], [4.2, 11.22, 2.04], [1.48, 5.65, 3.12], [9.34, 3.75, 10.74], [8.32, 3.39, 4.28], [11.34, 2.33, 3.73], [8.62, 6.01, 7.98], [11.25, 6.22, 3.03], [6.3, 6.44, 3.09], [7.72, 10.23, 3.25], [3.75, 3.14, 10.07], [4.99, 9.18, 1.31], [11.32, 9.68, 3.2], [8.54, 10.84, 9.41]]}}, "density": {"method": "It's an input.", "g_per_cm3": 2.51}, "pressure": {"method": "The static pressure at that density, in r²SCAN+rVV10 by our DFT code.", "known_error": "It was within 1.5 GPa of VASP's in 19 films. It depends on the quench, and isn't a prediction of a deposited film's stress.", "gpa": 0.8}, "thermal_conductivity": {"method": "Calculated by the harmonic theory of Allen and Feldman, in r²SCAN+rVV10 without spin, by our plane-wave PAW DFT code. That relaxed the cell's atoms again at its volume, to 0.003 eV/Å, and found its force constants by perturbation theory, at 500 eV and the k-point (¼, ¼, ¼). They were interpolated to 4×4×4 wavevectors. The long-ranged forces of the Born charges are left out in this cell, where the filled and empty levels at that k-point, which may be a defect's, lie within 0.5 eV, and the levels there are smeared by 0.05 eV. A mode's diffusivity sums its couplings to the others by the heat flux, and we gave that sum's delta function a Gaussian's standard deviation of 1.2 meV, which is four spacings of the lower half of the modes. The modes have Bose–Einstein statistics, and the structure is frozen at every temperature. Anharmonicity, the long free paths of sound waves, any electrons' heat and a film's interfaces are left out.", "known_error": "It failed its check, and can read far too low. For 17 films of silicon nitride, silicon and carbon at room temperature, it gave a median 0.7 of the measured value, and 0.4 to 1.0 for eight in ten. It told them apart no better than one constant does. Hydrogenated silicon came out at a third of the measured value, and a bulk diamond-like carbon at under a tenth. Three carbon films read 0.8 to 1.5 at room temperature, and 0.4 to 0.9 at 100 K.", "cautions": ["Some of these results are doubtful; see the notes after them."], "at_300_k_w_per_m_k": 0.804, "along_x_y_and_z_at_300_k_w_per_m_k": [0.756, 0.842, 0.814], "by_temperature_w_per_m_k": {"100 K": 0.441, "150 K": 0.607, "200 K": 0.706, "250 K": 0.766, "300 K": 0.804, "400 K": 0.847, "500 K": 0.869, "600 K": 0.882}, "notes_on_the_results": {"cautions": ["In this cell, halving or doubling the Gaussian changes the value at 100 K by 12%."]}}, "run_times": ["r²SCAN+rVV10 relaxation, perturbation theory and Allen–Feldman sums in our DFT code (103 atoms): 703 s on 16 vCPUs (AMD EPYC)."]}